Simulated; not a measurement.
{"formula": "SiO2", "space_group": "P4_2/mnm", "property": "orbital make-up of the electronic states", "method": {"name": "r²SCAN, with Löwdin's projections of the states", "program": "our DFT code", "known_error": "In our tests on 61 crystals, our DFT code and VASP agreed within 0.05 eV on a centre and 1 point on a share nine times in ten, but another choice of orbitals often changes a share by 10 to 60% of itself, and typically moves a centre by 0.1 eV, or by 0.3 for an early metal's d and 0.7 for a metal's p."}, "notes": ["Our DFT code projects the states on free atoms' orbitals, made orthogonal by Löwdin's method, and our own script averages over energy, so counts and shares are approximate.", "A shell's centre is the mean energy of the middle 80% of its filled states, over all its element's atoms, and its marks are the means around their 10% and 90% points. Its count includes its share of the bonds, so a formally empty shell has one too.", "What a shell has below the lowest energy that is counted, as in the 2s bands of N, O and F, is left out, so its count can be short.", "Energies are from the valence-band top, and states are counted down to −12 eV. A shell may have gaps between its marks, so its centre is a mean and needn't be a level. Weight in a distant band can pull a mark far out, and the centre too.", "The shares of the highest filled and the lowest empty state are means over any states that are degenerate with them. Those within 0.3 eV can differ, since a flatter band nearby can outweigh that state.", "The remaining notes are on the crystal's structure and ground state.", "The measured crystal that matches it was made under high pressure, and may be only metastable at normal pressure.", "A real form can lie above another if it is made at high pressure or temperature. DFT can also misrank two forms, as r²SCAN puts rutile above anatase, and hcp Co above bcc.", "The gap in r²SCAN is typically 20 to 30% too narrow, by our tests."], "caution": "Some of these results are doubtful; see the notes after them.", "structure": {"cell": {"a": 4.185, "c": 2.669}, "sites": [["Si", "2a", 0, 0, 0], ["O", "4f", 0.3061, 0.3061, 0]], "relaxed_in": "r²SCAN", "starting_structure": "a measured one from the Crystallography Open Database"}, "values": {"filled_shells": {"Si 3p": {"electrons_per_atom": 0.9, "centre_eV": -6.43, "lower_mark_eV": -8.9, "upper_mark_eV": -3.9}, "O 2p": {"electrons_per_atom": 5.1, "centre_eV": -4.38, "lower_mark_eV": -8.7, "upper_mark_eV": -1.5}}, "shares_within_0.3_eV_of_the_valence_band_top_percent": {"O 2p": 99, "the rest": 1}, "shares_within_0.3_eV_of_the_conduction_band_bottom_percent": {"O 2p": 3, "Si 3p": 1, "the rest": 96}, "shares_of_the_highest_filled_state_percent": {"O 2p": 100}, "shares_of_the_lowest_empty_state_percent": {"O 2p": 1, "the rest": 99}}, "ground_state": {"method": "r²SCAN", "program": "our DFT code", "energy_above_hull_meV_per_atom": 143, "magnetic_order": "none"}, "notes_on_the_results": {"notes": ["The rest of the states lies in shells that aren't named, such as most elements' outer s, or in no orbital, as between the atoms. At the conduction-band bottom it is so large that the named shells are a poor description.", "The remaining notes are on the crystal's structure and ground state.", "The crystal lies 143 meV per atom above another structure of this formula, a measured one (COD 9005017) in space group P3_221."]}, "run_times": {"this_property": ["Our DFT code, r²SCAN single point with density of states (6 atoms, 324 k-points, 3,549-point k-mesh for the density of states): 8 s on 4 vCPUs (AMD EPYC)."]}}